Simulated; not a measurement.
{"formula": "Ga2TeS2", "space_group": "Cc", "property": "electric field gradients and quadrupole couplings", "method": {"name": "r²SCAN+rVV10", "program": "dft", "known_error": "In our tests on 74 crystals, 83 quadrupole couplings of various elements lay typically 10% from the measured ones, and within 25% four times in five, though small ones can be far off."}, "notes": ["The gradients are for atoms at rest. Vzz is the tensor's principal value of largest size. A coupling is the size of eQVzz/h, for the isotope's tabulated quadrupole moment Q (Stone, IAEA, INDC(NDS)-0833, 2021). A site's number counts its element's sites in the structure's order.", "Spin–orbit coupling is left out, which can move the gradients at and beside Te. In our tests it moved some heavy elements' by next to nothing, and Bi's in Bi₂Se₃ by over half.", "The remaining notes are on the crystal's structure and ground state.", "The gap in r²SCAN+rVV10 is typically 20 to 30% too narrow, by our tests."], "caution": "The crystal's structure or ground state is in some doubt; see the notes after the results.", "structure": {"cell": {"a": 11.48, "b": 6.941, "c": 7.448, "beta": 121.27}, "sites": [["Ga", "4a", 0, 0.0511, 0], ["Ga", "4a", 0.1688, 0.3859, 0.5122], ["Te", "4a", 0.0128, 0.4145, 0.1061], ["S", "4a", 0.2002, 0.095, 0.6541], ["S", "4a", 0.3659, 0.4336, 0.1321]], "relaxed_in": "r²SCAN+rVV10", "starting_structure": "a calculated one from the Open Quantum Materials Database"}, "values": {"sites": {"Ga1": {"Vzz_1e21_V_per_m2": -6.41, "asymmetry": 0.21, "Vzz_axis": "towards a neighbouring S", "isotope": "69Ga", "quadrupole_coupling_size_MHz": 26.5, "highest_NQR_line_MHz": 13.3}, "Ga2": {"Vzz_1e21_V_per_m2": -5.44, "asymmetry": 0.41, "Vzz_axis": "towards a neighbouring S", "isotope": "69Ga", "quadrupole_coupling_size_MHz": 22.5, "highest_NQR_line_MHz": 11.5}, "Te": {"Vzz_1e21_V_per_m2": -24.5, "asymmetry": 0.26}, "S1": {"Vzz_1e21_V_per_m2": -14.3, "asymmetry": 0.6, "isotope": "33S", "quadrupole_coupling_size_MHz": 23.9, "highest_NQR_line_MHz": 12.7}, "S2": {"Vzz_1e21_V_per_m2": -10.7, "asymmetry": 0.12, "isotope": "33S", "quadrupole_coupling_size_MHz": 18.0, "highest_NQR_line_MHz": 9.0}}}, "ground_state": {"method": "r²SCAN+rVV10", "program": "dft", "energy_above_hull_meV_per_atom": 53, "magnetic_order": "none"}, "notes_on_the_results": {"notes": ["By Löwdin's projections, Ga1's p orbital along the axis of Vzz holds 0.59 electrons, and the two across it 0.55 each on average; Ga2's p orbital along the axis of Vzz holds 0.60 electrons, and the two across it 0.60 each on average. These counts move charge from anions to cations, so they compare only between sites with like neighbours, and to about 0.03 electron. In our tests an imbalance of under 0.2 electron followed the gradient poorly.", "The remaining notes are on the crystal's structure and ground state.", "The crystal lies 53 meV per atom above another structure of this formula, one from the Materials Project in space group I4_1md."]}, "run_times": {"this_property": ["r²SCAN+rVV10 single point with electric field gradients (10 atoms, 144 k-points): 35 s on 4 vCPUs (AMD EPYC).", "r²SCAN+rVV10 single point (10 atoms, 144 k-points): 39 s on 4 vCPUs (AMD EPYC).", "Together these used 4.9 vCPU-minutes."]}}